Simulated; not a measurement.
{"formula": "Zn2SiTe4", "space_group": "I-42m", "property": "effective masses", "method": {"name": "r²SCAN+rVV10 without spin–orbit coupling or phonons, as the bare bands' conductivity masses, averaged over each edge's carriers at 300 K", "program": "The DFT code and BoltzTraP2 26.3.1", "known_error": "In our tests against HSE06 with spin–orbit coupling, r²SCAN's mean masses were 8% off for the electrons of 12 semiconductors and 13% off for the holes of nine, which were mostly too light."}, "notes": ["A carrier's mass is the harmonic mean over directions.", "The distance to the next band is the least at one k-point, among the states within 0.1 eV of the edge.", "Spin–orbit coupling on its heavy atoms can change the masses markedly.", "Coordinates of k are in the reciprocal axes of the conventional cell.", "The remaining notes are on the crystal's structure and ground state.", "The gap in r²SCAN+rVV10 is typically 20 to 30% too narrow, by our tests.", "With spin–orbit coupling a gap in r²SCAN+rVV10 is usually too narrow, so it needn't be nearer the real one than the gap without."], "caution": "Some of these results are doubtful; see the notes after them.", "values": {"electron_mass_mₑ": 0.59, "electron_masses_by_direction_mₑ": {"in the ab plane": 0.59, "along c": 0.6}, "electron_density_of_states_mass_mₑ": 0.57, "effective_density_of_conduction_states_at_300_K_per_cm3": 1.1e+19, "conduction_bottom_at": "zone-boundary point k = (0, 0, 1)", "distance_to_the_next_conduction_band_eV": 0.65, "hole_mass_mₑ": 0.67, "hole_masses_by_direction_mₑ": {"in the ab plane": 0.72, "along c": 0.6}, "hole_density_of_states_mass_mₑ": 3.8, "effective_density_of_valence_states_at_300_K_per_cm3": 1.9e+20, "valence_top_at": "near k = (0.16, 0, 0.29)", "distance_to_the_next_valence_band_eV": 0.0}, "structure": {"cell": {"a": 6.09, "c": 11.241}, "sites": [["Zn", "4d", 0, 0.5, 0.25], ["Si", "2a", 0, 0, 0], ["Te", "8i", 0.2474, 0.2474, 0.3856]], "relaxed_in": "r²SCAN+rVV10", "starting_structure": "a calculated one, made by putting other elements into a structure from the Materials Project or the Crystallography Open Database and relaxing it with the learned potential PET-OMat"}, "ground_state": {"method": "r²SCAN+rVV10", "program": "dft", "energy_above_hull_meV_per_atom": 13, "magnetic_order": "none"}, "notes_on_the_results": {"notes": ["The valence band comes within 0.02 eV of its top at Γ too.", "HSE06 puts a band edge in another valley, so the masses may differ from these."]}, "run_times": {"this_property": ["r²SCAN+rVV10 single point with band energies, 2 runs (7 atoms, 75 k-points): 8 s (bands at 1 k-point) and 12 s (bands at 30 k-points) on 4 vCPUs (AMD EPYC).", "r²SCAN+rVV10 single point with band energies, 5 runs (7 atoms, 75 k-points): from 12 s (bands at 260 k-points) to 26 s (bands at 320 k-points) on 16 vCPUs (AMD EPYC), summing to 81 s.", "BoltzTraP2, band interpolation and Boltzmann transport (7 atoms, 4 bands, 693 irreducible k-points): 15 s on 4 vCPUs (AMD EPYC).", "Together these used 24 vCPU-minutes."]}}